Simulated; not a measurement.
{"formula": "BaZnMnTe3", "space_group": "Cmcm", "property": "infrared spectrum", "method": {"name": "r²SCAN+rVV10, from the harmonic vibrations at Γ and the Born charges, with those charges from Berry phases, and with the electronic permittivity in PBEsol+U (U = 3.9 eV on Mn)", "program": "dft", "known_error": "In our tests of r²SCAN on 200 measured infrared and Raman lines of 41 crystals, half of the frequencies were within 1.6% and nine in ten within 7%, soft ones worst, but no intensity was compared with a measurement; none of those tests was on a magnet."}, "notes": ["By symmetry, the optical modes are 5Ag + 4B1g + B2g + 5B3g, seen in Raman spectra alone; 6B1u + 6B2u + 4B3u, seen in infrared spectra alone; and 2Au, seen in neither.", "Only a few kinds of bond are examined in naming a mode's motion, so it may also stretch others.", "The lines are at their harmonic, transverse frequencies. Stability away from Γ wasn't calculated. Intensities are areas, averaged over directions and for a mole of the formula as it's written. A relative one has the largest as 100, and is null where symmetry forbids the line. Brackets give the direction of the field that is absorbed. Only the main shares of the kinetic energy are given.", "The values leave out spin–orbit coupling.", "The remaining notes are on the crystal's structure and ground state.", "Without a U, the gap in r²SCAN+rVV10 of a compound with moments on an open d shell can be several times too narrow.", "r²SCAN+rVV10 can choose the wrong magnetic order, or give one to a crystal that really has none."], "caution": "Some of these results are doubtful; see the notes after them.", "values": {"infrared_active_lines": 16, "strongest_line_cm-1": 103, "its_intensity_km_per_mol": 330, "total_intensity_km_per_mol": 1151, "highest_polar_longitudinal_frequency_cm-1": 197, "lines": [{"frequency_cm-1": 36, "symmetry": "B1u (∥ c)", "relative_intensity": 0, "raman_active": false, "kinetic_energy": "Te 55%, Ba 26%, Mn 15%"}, {"frequency_cm-1": 40, "symmetry": "B1g", "relative_intensity": null, "raman_active": true, "kinetic_energy": "Te 54%, Ba 39%"}, {"frequency_cm-1": 49, "symmetry": "Ag", "relative_intensity": null, "raman_active": true, "kinetic_energy": "Te 45%, Ba 37%, Zn 17%"}, {"frequency_cm-1": 51, "symmetry": "Au", "relative_intensity": null, "raman_active": false, "kinetic_energy": "Te 73%, Mn 27%"}, {"frequency_cm-1": 53, "symmetry": "B3g", "relative_intensity": null, "raman_active": true, "kinetic_energy": "Ba 50%, Te 49%"}, {"frequency_cm-1": 62, "symmetry": "B3u (∥ a)", "relative_intensity": 0, "raman_active": false, "kinetic_energy": "Te 61%, Zn 22%, Mn 16%"}, {"frequency_cm-1": 62, "symmetry": "B1g", "relative_intensity": null, "raman_active": true, "kinetic_energy": "Te 70%, Zn 29%"}, {"frequency_cm-1": 64, "symmetry": "B3g", "relative_intensity": null, "raman_active": true, "kinetic_energy": "Te 52%, Zn 30%, Ba 18%"}, {"frequency_cm-1": 66, "symmetry": "B2g", "relative_intensity": null, "raman_active": true, "kinetic_energy": "Te 100%"}, {"frequency_cm-1": 66, "symmetry": "B1u (∥ c)", "relative_intensity": 2, "raman_active": false, "kinetic_energy": "Te 68%"}, {"frequency_cm-1": 75, "symmetry": "B3g", "relative_intensity": null, "raman_active": true, "kinetic_energy": "Te 81%"}, {"frequency_cm-1": 81, "symmetry": "B3u (∥ a)", "relative_intensity": 0, "raman_active": false, "kinetic_energy": "Ba 62%, Mn 22%"}, {"frequency_cm-1": 82, "symmetry": "Ag", "relative_intensity": null, "raman_active": true, "kinetic_energy": "Ba 51%, Te 40%"}, {"frequency_cm-1": 83, "symmetry": "B2u (∥ b)", "relative_intensity": 2, "raman_active": false, "kinetic_energy": "Te 66%, Mn 15%"}, {"frequency_cm-1": 86, "symmetry": "B1u (∥ c)", "relative_intensity": 23, "raman_active": false, "kinetic_energy": "Ba 44%, Te 33%"}, {"frequency_cm-1": 88, "symmetry": "B2u (∥ b)", "relative_intensity": 43, "raman_active": false, "kinetic_energy": "Ba 67%, Te 28%"}, {"frequency_cm-1": 91, "symmetry": "B1g", "relative_intensity": null, "raman_active": true, "kinetic_energy": "Ba 61%, Te 35%"}, {"frequency_cm-1": 100, "symmetry": "Au", "relative_intensity": null, "raman_active": false, "kinetic_energy": "Mn 73%, Te 27%"}, {"frequency_cm-1": 103, "symmetry": "B3u (∥ a)", "relative_intensity": 100, "raman_active": false, "kinetic_energy": "Mn 53%, Te 32%, Ba 15%"}, {"frequency_cm-1": 108, "symmetry": "B1u (∥ c)", "relative_intensity": 63, "raman_active": false, "kinetic_energy": "Mn 65%, Te 32%"}, {"frequency_cm-1": 110, "symmetry": "Ag", "relative_intensity": null, "raman_active": true, "kinetic_energy": "Te 93%"}, {"frequency_cm-1": 113, "symmetry": "B2u (∥ b)", "relative_intensity": 0, "raman_active": false, "kinetic_energy": "Mn 76%"}, {"frequency_cm-1": 117, "symmetry": "B3g", "relative_intensity": null, "raman_active": true, "kinetic_energy": "Te 85%"}, {"frequency_cm-1": 117, "symmetry": "B1u (∥ c)", "relative_intensity": 22, "raman_active": false, "kinetic_energy": "Mn 76%, Te 21%"}, {"frequency_cm-1": 132, "symmetry": "B2u (∥ b)", "relative_intensity": 9, "raman_active": false, "kinetic_energy": "Te 91%"}, {"frequency_cm-1": 136, "symmetry": "B2u (∥ b)", "relative_intensity": 12, "raman_active": false, "kinetic_energy": "Mn 78%, Te 21%"}, {"frequency_cm-1": 136, "symmetry": "Ag", "relative_intensity": null, "raman_active": true, "kinetic_energy": "Te 93%"}, {"frequency_cm-1": 153, "symmetry": "B1g", "relative_intensity": null, "raman_active": true, "kinetic_energy": "Zn 59%, Te 40%", "motion": "stretches Zn–Te"}, {"frequency_cm-1": 154, "symmetry": "B3u (∥ a)", "relative_intensity": 32, "raman_active": false, "kinetic_energy": "Zn 59%, Te 40%", "motion": "stretches Zn–Te"}, {"frequency_cm-1": 171, "symmetry": "Ag", "relative_intensity": null, "raman_active": true, "kinetic_energy": "Zn 70%, Te 29%", "motion": "stretches Zn–Te"}, {"frequency_cm-1": 185, "symmetry": "B1u (∥ c)", "relative_intensity": 23, "raman_active": false, "kinetic_energy": "Zn 60%, Te 31%", "motion": "stretches Zn–Te"}, {"frequency_cm-1": 188, "symmetry": "B3g", "relative_intensity": null, "raman_active": true, "kinetic_energy": "Zn 65%, Te 33%", "motion": "stretches Zn–Te"}, {"frequency_cm-1": 190, "symmetry": "B2u (∥ b)", "relative_intensity": 19, "raman_active": false, "kinetic_energy": "Zn 59%, Te 25%", "motion": "stretches Zn–Te"}]}, "structure": {"cell": {"a": 4.37, "b": 14.768, "c": 11.13}, "sites": [["Ba", "4c", 0, 0.244, 0.25], ["Zn", "4c", 0, 0.534, 0.25], ["Mn", "4a", 0, 0, 0], ["Te", "4c", 0, 0.9295, 0.25], ["Te", "8f", 0, 0.3691, 0.5526]], "relaxed_in": "r²SCAN+rVV10", "starting_structure": "a calculated one from the Open Quantum Materials Database"}, "ground_state": {"method": "r²SCAN+rVV10", "program": "dft", "energy_above_hull_meV_per_atom": 61, "magnetic_order": "antiferromagnetic"}, "notes_on_the_results": {"notes": ["HSE06 gave no electronic permittivity. The response to a field didn't converge with the k-points of our usual mesh, and no finer one was run. So PBEsol stood in for HSE06, with a U of 3.9 eV on Mn. In our tests PBEsol+U's value was 8 to 34% above HSE06's in seven magnets, and 81% in one with a narrow gap, so it doesn't compare well with another crystal's in HSE06.", "The Born charges, as means over directions and each element's atoms, are 2.94 for Ba, 1.86 for Zn, 2.60 for Mn and −2.47 for Te. A line's dipole needn't follow from the mean Born charges, since their principal values run from 1.24 to 2.21 for Zn and from 1.79 to 3.03 for Mn."]}, "run_times": {"this_property": ["r²SCAN+rVV10 finite-difference Γ-point phonons with their ground state (12 atoms, 80 k-points, spin-polarised): 6.9 min on 16 vCPUs (Intel Xeon).", "r²SCAN+rVV10 single point with Berry-phase polarisation, 16 runs (12 atoms, 324 k-points, spin-polarised): 34 s to 3.2 min each on 16 vCPUs, summing to 29 min.", "HSE06 single point (12 atoms, 24 k-points, spin-polarised): 2.2 min on 16 vCPUs (Intel Xeon).", "HSE06 DFPT permittivity and Born charges with their ground state (12 atoms, 24 k-points, spin-polarised): 37 min on 32 vCPUs (Intel Xeon).", "PBEsol+U single point (12 atoms, 24 k-points, spin-polarised): 32 s on 4 vCPUs (Intel Xeon).", "PBEsol+U single point (12 atoms, 120 k-points, spin-polarised): 13 s on 16 vCPUs (Intel Xeon).", "PBEsol+U single point with band energies, 3 runs (12 atoms, 120 k-points, spin-polarised): from 21 s (bands at 22 k-points) to 25 s (bands at 17 k-points) on 16 vCPUs (Intel Xeon), summing to 71 s.", "PBEsol+U DFPT permittivity and Born charges with their ground state (12 atoms, 80 k-points, 320-point k-mesh for the field's response in a reduced basis, spin-polarised): 11 min on 16 vCPUs (Intel Xeon).", "Together these used 33 vCPU-hours."]}}